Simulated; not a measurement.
{"formula": "HfMnRu2", "space_group": "Fm-3m", "property": "orbital make-up of the electronic states", "method": {"name": "r²SCAN, with Löwdin's projections of the states", "program": "our DFT code", "known_error": "In our tests on 61 crystals, our DFT code and VASP agreed within 0.05 eV on a centre and 1 point on a share nine times in ten, but another choice of orbitals often changes a share by 10 to 60% of itself, and typically moves a centre by 0.1 eV, or by 0.3 for an early metal's d and 0.7 for a metal's p."}, "notes": ["Our DFT code projects the states on free atoms' orbitals, made orthogonal by Löwdin's method, and our own script averages over energy, so counts and shares are approximate.", "A shell's centre is the mean energy of the middle 80% of its filled states, over all its element's atoms, and its marks are the means around their 10% and 90% points. Its count includes its share of the bonds, so a formally empty shell has one too.", "Energies are from the Fermi level, and states are counted down to −12 eV, or −17 for Hf 5d. A shell may have gaps between its marks, so its centre is a mean and needn't be a level. Weight in a distant band can pull a mark far out, and the centre too.", "Densities of states are of both spins, and are converged to about 5%, except beside narrow peaks and in dips. Those at the Fermi level are averaged over about 0.1 eV, so beside a steep edge they take in its tail.", "The rest of the states lies in shells that aren't named, such as most elements' outer s, or in no orbital, as between the atoms. Most metals' empty p shells aren't projected on, so their neighbours' counts and shares take in part of that weight.", "These states are calculated without spin–orbit coupling, which would split Hf 5d.", "The remaining notes are on the crystal's structure and ground state.", "r²SCAN can give a metal moments that are too large, or that the real one lacks, and can choose the wrong order."], "caution": "The crystal's structure or ground state is in some doubt; see the notes after the results.", "values": {"filled_shells": {"Hf 5d": {"electrons_per_atom": 2.9, "centre_eV": -2.86, "lower_mark_eV": -4.7, "upper_mark_eV": -1.0}, "Mn 3d": {"electrons_per_atom": 5.5, "centre_eV": -2.81, "lower_mark_eV": -4.3, "upper_mark_eV": -0.9}, "Ru 4d": {"electrons_per_atom": 7.5, "centre_eV": -2.34, "lower_mark_eV": -4.3, "upper_mark_eV": -0.7}}, "states_at_the_fermi_level_per_eV_per_atom": 0.64, "mean_states_per_eV_per_atom_in_ranges_from_the_fermi_level": {"−1.5 to 0 eV": 1.14, "−0.3 to 0 eV": 0.54, "0 to 0.3 eV": 0.66, "0 to 1.5 eV": 0.4}, "shares_at_the_fermi_level_percent": {"Ru 4d": 54, "Mn 3d": 15, "Hf 5d": 13, "the rest": 18}, "states_at_the_fermi_level_per_eV_per_atom_of_its_element": {"Hf 5d": 0.33, "Mn 3d": 0.39, "Ru 4d": 0.69}}, "structure": {"cell": {"a": 6.254}, "sites": [["Hf", "4a", 0, 0, 0], ["Mn", "4b", 0.5, 0.5, 0.5], ["Ru", "8c", 0.25, 0.25, 0.25]], "relaxed_in": "r²SCAN", "starting_structure": "a calculated one from the Alexandria database"}, "ground_state": {"method": "r²SCAN", "program": "our DFT code", "energy_above_hull_meV_per_atom": 51, "magnetic_order": "antiferromagnetic"}, "notes_on_the_results": {"notes": ["Within 1.5 eV of the Fermi level the density of states, per eV and atom and averaged over about 0.1 eV, is highest (1.74) at −1.45 eV. Within 1.5 eV of the Fermi level it is lowest (0.093) at +1.05 eV.", "The remaining notes are on the crystal's structure and ground state.", "In its magnetic order, a distortion strains the crystal by up to 0.4%, which is averaged out in the structure that is given."]}, "run_times": {"this_property": ["Our DFT code, r²SCAN single point with density of states (8 atoms, 9×9×9 k-mesh, 17×17×17 k-mesh for the density of states, spin-polarised): 52 s on 16 vCPUs (Intel Xeon)."]}}